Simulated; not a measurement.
{"material": "amorphous ZrO₂", "defect": "Ga in place of Zr", "method": "These results are calculated by density functional theory, in the hybrid HSE06 unless a key names another functional. The film is modelled by 6 periodic cells, with no surface, which were chosen from 12 for a low energy and a wide gap. First the learned potential PET-MAD-S 1.6 quenched them from the melt at about 70 K/ps, with springs to keep hot anions from pairing. r²SCAN then aged each by keeping whichever of over 100 local disturbances lowered it, and r²SCAN+rVV10 relaxed it to zero stress. Plain r²SCAN then relaxed its atoms once more. Each site is a random Zr atom of a cell. The film only relaxes about the defect, and isn't melted or annealed with it, so an impurity that was there during growth may be bonded otherwise. Our plane-wave PAW DFT code relaxed each charge at fixed volume and spin, first in r²SCAN (500 eV) from distorted starts and from the neighbouring charges' structures, and then in HSE06 (450 eV) from the best of those, at Γ. Spin–orbit coupling and zero-point motion are left out. Charged cells have Kumagai and Oba's correction, and vertical levels that of Gake et al., both in our own code, with the film's dielectric constants from perturbation theory in r²SCAN, at Γ in one to three of its cells.", "known_error": "In our tests, mostly on vacancies, H and main-group guests in oxides and nitrides, a site's thermodynamic level in HSE06 moved by 0.05 eV in VASP at the same structures (root mean square), by 0.2 in a cell four times as large, and by 0.2 with 60% more starts, which moved a mean of six sites by 0.1. Most hardly moved, and a few by 1 eV or more. Those starts moved HSE06's vertical levels by 0.4 eV, and formation energies in both HSE06 and r²SCAN by 0.2, apart from two sites in Si₃N₄. Where we compared them, HSE06's gaps of such cells lay from about 1.5 eV under measured ones (SiO₂ and AlN) to about 1 over (Nb₂O₅), so whether a level near an edge is in a real film's gap isn't settled.", "check_against_measurements": "In HSE06, eleven vertical levels in amorphous oxides were 0.9 eV from measured absorption, photoemission and detrapping energies (root mean square), which misses our bar of 0.6, though an absorption also has the attraction that these leave out. The error in a change was 1.2 eV, against 2.1 for predicting none. HSE06's thermodynamic levels in two silicate glasses failed against redox potentials in melts: under 80% of pairs were in order, and changes were worse than predicting none. A melt compensates each charge and these cells don't, and the errors follow the defect's charge, by about 1 eV for each unit.", "definitions": "A level is the Fermi level at which two relaxed charges are equal in energy, whatever barrier lies between them. A vertical level keeps the atoms of its first charge, and has no attraction between electron and hole. Each method's edges are its own highest filled and lowest empty levels of the same cell with nothing added. They can be tail states, and they and the film's own traps can lie on the miscoordinated atoms that a fast quench leaves. U is the level at which a charge gains an electron less that at which it loses one. It is given only at sites where every carrier is on or beside the defect, and the spin on the Ga changes in both steps with no bond between anions made or broken, so its mean needn't be the difference of the mean levels. A carrier counts as spread if under about half of it lies in a sphere of 15 atoms' volume. So small a cell can't hold a shallow, hydrogen-like state. A state with no unpaired electron is spin-restricted. Each method has its own state of each charge, which is the lowest that it found, except that one with a spread carrier has to be 0.7 eV lower to count, and one with a carrier trapped elsewhere 0.5 eV. Charges that weren't tried can be lower, as the film itself can trap further carriers. A bond is any contact within 0.45 Å of the covalent radii's sum that no third atom bridges at over 80°. Formation energies have the Fermi level at the method's own valence edge, and exchange atoms with α-Ga and ω-Zr. They leave out what the glass itself gained, where undoing the defect shows a gain. If the Ga held all the change, its formal valence would be the charge plus 4. An atom's spin or share is that in its Voronoi cell.", "charges_tried": ["0", "−1", "−2", "−3"], "site": "5 of 6", "place_angstrom": [0.25, 5.83, 4.84], "bonds_of_the_Zr_that_was_there_in_r2scan": "O at 2.00, O at 2.08, O at 2.11, O at 2.14, O at 2.19, O at 2.22, O at 2.44 Å", "the_host_cells_atoms_by_number_of_bonds_in_r2scan": {"O": {"2": 2, "3": 42, "4": 27, "5": 1}, "Zr": {"5": 1, "6": 13, "7": 16, "8": 6}}, "structure_before_relaxing_made_from_the_r2scan_host": {"lattice_angstrom": [[11.204, 0.225, 0.148], [0.222, 10.818, -0.21], [0.147, -0.21, 11.094]], "positions_angstrom": {"O1": [10.89, 10.2, 6.5], "O2": [0.36, 4.47, 8.98], "O3": [2.7, 1.7, 4.26], "O4": [1.97, 10.28, 7.81], "O5": [10.08, 2.82, 10.54], "O6": [5.48, 2.83, 4.78], "O7": [5.04, 0.45, 3.21], "O8": [6.17, 8.89, 4.09], "O9": [1.92, 9.09, 10.5], "O10": [4.14, 3.15, 9.76], "O11": [0.84, 1.11, 2.37], "O12": [7.77, 1.85, 2.73], "O13": [2.63, 1.55, 0.39], "O14": [1.19, 3.8, 0.32], "O15": [4.67, 7.08, 9.78], "O16": [3.24, 2.9, 6.46], "O17": [1.28, 7.68, 4.29], "O18": [2.52, 5.21, 7.84], "O19": [7.47, 0.06, 6.06], "O20": [2.7, 5.44, 1.47], "O21": [10.28, 1.81, 4.56], "O22": [6.87, 7.38, 0.7], "O23": [0.3, 4.13, 6.04], "O24": [10.19, 2.56, 7.76], "O25": [10.8, 9.93, 1.43], "O26": [4.38, 7.54, 1.71], "O27": [7.12, 6.85, 3.22], "O28": [11.03, 7.25, 10.78], "O29": [4.79, 0.23, 5.97], "O30": [9.69, 4.94, 4.52], "O31": [9.7, 10.87, 9.05], "O32": [9.7, 5.46, 0.85], "O33": [10.07, 2.91, 2.05], "O34": [9.14, 7.84, 1.9], "O35": [2.51, 10.11, 5.38], "O36": [2.15, 5.13, 4.26], "O37": [9.0, 8.88, 10.55], "O38": [9.23, 0.97, 0.76], "O39": [6.36, 2.26, 7.9], "O40": [8.51, 8.19, 6.68], "O41": [6.8, 10.05, 9.03], "O42": [8.43, 10.26, 3.4], "O43": [9.81, 7.74, 4.38], "O44": [4.18, 0.34, 8.48], "O45": [7.2, 5.64, 5.64], "O46": [0.42, 6.78, 6.59], "O47": [3.89, 7.79, 4.62], "O48": [4.35, 9.53, 10.66], "O49": [1.83, 1.82, 8.64], "O50": [10.95, 10.18, 3.94], "O51": [1.6, 7.66, 1.62], "O52": [2.91, 10.03, 2.82], "O53": [8.48, 4.42, 7.31], "O54": [7.82, 2.66, 5.45], "O55": [4.72, 5.53, 3.45], "O56": [4.66, 5.13, 5.95], "O57": [5.74, 7.42, 6.9], "O58": [7.32, 7.23, 9.29], "O59": [0.99, 1.46, 6.32], "O60": [2.79, 7.69, 7.61], "O61": [0.53, 0.34, 10.2], "O62": [7.14, 1.96, 10.75], "O63": [0.31, 8.46, 8.47], "O64": [6.81, 9.99, 0.74], "O65": [9.6, 6.25, 8.82], "O66": [7.54, 4.67, 2.09], "O67": [2.15, 6.25, 10.26], "O68": [5.98, 4.94, 8.21], "O69": [3.77, 3.03, 2.38], "O70": [11.19, 6.23, 2.79], "O71": [7.97, 4.44, 10.28], "O72": [5.27, 4.54, 0.44], "Zr73": [6.42, 3.89, 6.37], "Zr74": [3.07, 7.94, 0.08], "Zr75": [6.74, 1.24, 4.27], "Zr76": [5.82, 5.89, 1.76], "Zr77": [6.13, 8.51, 10.31], "Zr78": [9.62, 4.12, 9.04], "Zr79": [8.42, 3.24, 0.89], "Zr80": [3.2, 1.03, 2.34], "Zr81": [0.26, 2.06, 0.53], "Zr82": [7.96, 0.06, 10.62], "Zr83": [11.11, 0.8, 8.26], "Zr84": [11.08, 8.49, 2.81], "Zr85": [0.84, 6.49, 8.65], "Zr86": [8.92, 6.85, 10.73], "Zr87": [10.99, 9.47, 10.43], "Zr88": [6.07, 3.49, 9.68], "Zr89": [9.68, 0.8, 2.75], "Zr90": [4.27, 6.28, 7.85], "Zr91": [3.67, 3.69, 4.51], "Zr92": [6.09, 0.3, 7.6], "Zr93": [0.67, 5.75, 0.69], "Zr94": [7.34, 8.83, 2.36], "Zr95": [0.93, 0.61, 4.47], "Zr96": [1.55, 3.49, 7.53], "Zr97": [9.26, 9.5, 5.44], "Zr98": [7.84, 6.55, 7.5], "Zr99": [3.29, 3.73, 0.51], "Zr100": [2.96, 0.88, 6.88], "Zr101": [2.69, -0.08, 9.9], "Zr102": [9.7, 3.31, 5.79], "Zr103": [1.42, 8.63, 6.53], "Zr104": [9.01, 5.92, 2.86], "Zr105": [5.75, 6.85, 4.9], "Zr106": [2.85, 6.77, 3.14], "Zr107": [4.32, 9.78, 4.24], "Ga108": [0.25, 5.83, 4.84]}}, "gap_in_hse06_ev": 5.26, "gap_in_r2scan_ev": 4.09, "levels": [{"charges": "0/−1", "above_valence_edge_in_hse06_ev": 1.02, "below_conduction_edge_in_hse06_ev": 4.24, "above_valence_edge_in_r2scan_ev": 0.27, "notes_on_hse06": ["Here the spin changes on the atoms beside the Ga, and hardly on the Ga itself."]}, {"charges": "−1/−2", "above_valence_edge_in_hse06_ev": 5.34, "below_conduction_edge_in_hse06_ev": -0.08, "above_valence_edge_in_r2scan_ev": 3.98, "notes_on_hse06": ["Here it lies above the conduction edge, so charge −2 is at best metastable."]}, {"charges": "−2/−3", "above_valence_edge_in_hse06_ev": 4.42, "below_conduction_edge_in_hse06_ev": 0.84, "above_valence_edge_in_r2scan_ev": 4.15}, {"charges": "−1/−3", "above_valence_edge_in_hse06_ev": 4.88, "below_conduction_edge_in_hse06_ev": 0.38, "above_valence_edge_in_r2scan_ev": 4.06}], "vertical_levels": [{"from_charge": "0", "to_charge": "−1", "above_valence_edge_in_hse06_ev": 3.24, "below_conduction_edge_in_hse06_ev": 2.02}, {"from_charge": "−2", "to_charge": "−1", "above_valence_edge_in_hse06_ev": 3.69, "below_conduction_edge_in_hse06_ev": 1.57}, {"from_charge": "−3", "to_charge": "−2", "above_valence_edge_in_hse06_ev": 2.66, "below_conduction_edge_in_hse06_ev": 2.6}], "u_by_charge_in_hse06_ev": {"−2": -0.92}, "states_in_hse06": [{"charge": "0", "unpaired_electrons": 1, "carriers": "on or beside the defect", "lowest_of_the_charges_tried_at_fermi_levels": "below 1.02 eV", "formation_energy_in_r2scan_ev": 7.7, "bonds_of_the_added_Ga": "O at 1.87, O at 1.89, O at 1.91, O at 1.96, O at 2.07 Å", "atoms_with_most_spin": [{"atom": "O46", "spin": 0.52, "from_the_added_atom_angstrom": 1.9, "bonds": "Ga at 1.87, Zr at 2.10 Å"}, {"atom": "O17", "spin": 0.48, "from_the_added_atom_angstrom": 2.6, "bonds": "Zr at 2.25, Zr at 2.26, Zr at 2.26 Å"}], "other_minima": [{"uncorrected_energy_over_this_in_hse06_ev": -0.09, "unpaired_electrons": 1, "carriers": "some trapped elsewhere in the film"}, {"uncorrected_energy_over_this_in_hse06_ev": 0.18, "unpaired_electrons": 1, "carriers": "some trapped elsewhere in the film"}], "unpaired_electrons_tried_in_either_method": [1], "starts": {"HSE06": 4, "r²SCAN": 9}, "largest_force_ev_per_angstrom": 0.029, "relaxed_positions_of_atoms_that_moved_over_0.15_angstrom": {"O2": [0.36, 4.52, 8.83], "O9": [1.94, 8.96, 10.33], "O10": [4.21, 2.95, 9.88], "O12": [7.79, 2.01, 2.68], "O17": [1.27, 7.89, 4.33], "O18": [2.63, 5.11, 7.91], "O20": [2.6, 5.36, 1.6], "O34": [9.18, 7.71, 1.71], "O42": [8.35, 10.49, 3.4], "O43": [9.3, 8.13, 4.03], "O46": [0.3, 6.88, 5.95], "O60": [2.65, 7.53, 7.55], "O63": [0.26, 8.23, 8.31], "O64": [6.98, 9.97, 0.78], "O67": [2.23, 6.15, 10.36], "O70": [11.18, 6.29, 2.93], "Zr85": [1.09, 6.44, 8.72], "Zr94": [7.55, 8.79, 2.47], "Ga108": [0.34, 5.45, 4.73]}}, {"charge": "−1", "unpaired_electrons": 0, "lowest_of_the_charges_tried_at_fermi_levels": "above 1.02 eV and below 4.88 eV", "formation_energy_in_r2scan_ev": 7.97, "correction_included_in_hse06_ev": 0.19, "bonds_of_the_added_Ga": "O at 1.86, O at 1.92, O at 1.94, O at 1.99, O at 2.22 Å", "unpaired_electrons_tried_in_either_method": [0], "starts": {"HSE06": 2, "r²SCAN": 8}, "largest_force_ev_per_angstrom": 0.015, "relaxed_positions_of_atoms_that_moved_over_0.15_angstrom": {"O30": [9.9, 5.14, 4.62], "O34": [9.13, 7.77, 1.76], "O42": [8.37, 10.43, 3.39], "O43": [9.43, 8.03, 4.13], "Ga108": [0.46, 5.66, 5.01]}}, {"charge": "−2", "unpaired_electrons": 1, "carriers": "on or beside the defect", "formation_energy_in_r2scan_ev": 11.95, "correction_included_in_hse06_ev": 0.53, "bonds_of_the_added_Ga": "O at 1.90, O at 1.96, O at 1.98 Å", "atoms_with_most_spin": [{"atom": "Ga108", "spin": 0.51}], "other_minima": [{"uncorrected_energy_over_this_in_hse06_ev": -0.43, "unpaired_electrons": 1, "carriers": "some trapped elsewhere in the film"}], "unpaired_electrons_tried_in_either_method": [1], "starts": {"HSE06": 2, "r²SCAN": 15}, "largest_force_ev_per_angstrom": 0.027, "relaxed_positions_of_atoms_that_moved_over_0.15_angstrom": {"O12": [7.77, 2.02, 2.69], "O30": [9.46, 4.73, 4.35], "O34": [9.12, 7.73, 1.68], "O40": [8.7, 8.15, 6.64], "O42": [8.34, 10.51, 3.41], "O43": [9.28, 8.14, 4.01], "O46": [0.63, 6.77, 6.65], "O60": [3.03, 7.83, 7.44], "O66": [7.52, 4.71, 1.94], "Zr94": [7.55, 8.78, 2.47], "Ga108": [0.46, 5.74, 5.06]}}, {"charge": "−3", "unpaired_electrons": 0, "carriers": "on or beside the defect", "lowest_of_the_charges_tried_at_fermi_levels": "above 4.88 eV", "formation_energy_in_r2scan_ev": 16.09, "correction_included_in_hse06_ev": 0.9, "bonds_of_the_added_Ga": "O at 1.90, O at 1.99, Zr at 2.89 Å", "other_minima": [{"uncorrected_energy_over_this_in_hse06_ev": 0.17, "unpaired_electrons": 2, "carriers": "some trapped elsewhere in the film"}, {"uncorrected_energy_over_this_in_hse06_ev": 0.21, "unpaired_electrons": 0}, {"uncorrected_energy_over_this_in_hse06_ev": 0.46, "unpaired_electrons": 2, "carriers": "some trapped elsewhere in the film"}], "unpaired_electrons_tried_in_either_method": [0, 2], "starts": {"HSE06": 5, "r²SCAN": 22}, "largest_force_ev_per_angstrom": 0.036, "relaxed_positions_of_atoms_that_moved_over_0.15_angstrom": {"O3": [2.55, 1.79, 4.21], "O5": [10.05, 2.67, 10.48], "O6": [5.52, 3.02, 4.69], "O12": [7.68, 2.14, 2.53], "O19": [7.52, -0.13, 6.37], "O30": [9.28, 4.3, 4.24], "O32": [9.88, 5.27, 0.22], "O34": [9.04, 7.66, 1.71], "O38": [9.3, 0.82, 0.76], "O40": [8.8, 8.07, 6.64], "O42": [8.3, 10.6, 3.4], "O43": [9.17, 8.18, 4.0], "O46": [0.67, 6.78, 6.66], "O54": [7.73, 2.44, 5.56], "O60": [3.11, 7.86, 7.43], "O66": [7.74, 4.97, 1.92], "O70": [10.89, 6.23, 2.58], "Zr75": [6.71, 1.47, 4.02], "Zr79": [8.45, 3.39, 0.89], "Zr85": [0.69, 6.44, 8.67], "Zr94": [7.53, 8.81, 2.45], "Zr104": [8.99, 6.04, 3.44], "Ga108": [0.01, 5.85, 5.14]}}]}